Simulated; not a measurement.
{"formula": "Sr2SnBiP", "space_group": "P2_1/m", "property": "infrared spectrum", "method": {"name": "r²SCAN+rVV10, from the harmonic vibrations at Γ and the Born charges, with the response to a field in r²SCAN", "program": "dft", "known_error": "In our tests of r²SCAN on 200 measured infrared and Raman lines of 41 crystals, half of the frequencies were within 1.6% and nine in ten within 7%, soft ones worst, but no intensity was compared with a measurement."}, "notes": ["By symmetry, the optical modes are 10Ag + 5Bg, seen in Raman spectra alone; and 4Au + 8Bu, seen in infrared spectra alone.", "Only a few kinds of bond are examined in naming a mode's motion, so it may also stretch others.", "The lines are at their harmonic, transverse frequencies. Stability away from Γ wasn't calculated. Intensities are areas, averaged over directions and for a mole of the formula as it's written. A relative one has the largest as 100, and is null where symmetry forbids the line. Brackets give the direction of the field that is absorbed. Only the main shares of the kinetic energy are given.", "The remaining notes are on the crystal's structure and ground state.", "The ground state's two gaps alone don't show whether spin–orbit coupling has inverted the bands.", "Without spin–orbit coupling, the gap in r²SCAN+rVV10 of a compound of Pb, Bi or Po can be far wider than the real one, as it is in PbTe and Bi₂Te₃.", "With spin–orbit coupling a gap in r²SCAN+rVV10 is usually too narrow, unless the bands are inverted, so it needn't be nearer the real one than the gap without."], "caution": "Some of these results are doubtful; see the notes after them.", "structure": {"cell": {"a": 7.124, "b": 4.492, "c": 10.996, "beta": 105.62}, "sites": [["Sr", "2e", 0.1285, 0.25, 0.3648], ["Sr", "2e", 0.7746, 0.25, 0.0107], ["Sn", "2e", 0.3424, 0.25, 0.7804], ["Bi", "2e", 0.6381, 0.25, 0.3923], ["P", "2e", 0.0013, 0.25, 0.8238]], "relaxed_in": "r²SCAN+rVV10", "starting_structure": "a calculated one from the Alexandria database"}, "values": {"infrared_active_lines": 12, "strongest_line_cm-1": 285, "its_intensity_km_per_mol": 589, "total_intensity_km_per_mol": 1546, "highest_polar_longitudinal_frequency_cm-1": 315, "lines": [{"frequency_cm-1": 41, "symmetry": "Ag", "relative_intensity": null, "raman_active": true, "kinetic_energy": "Bi 64%, Sr 21%"}, {"frequency_cm-1": 43, "symmetry": "Bg", "relative_intensity": null, "raman_active": true, "kinetic_energy": "Bi 63%, Sn 33%"}, {"frequency_cm-1": 48, "symmetry": "Bu (⊥ b)", "relative_intensity": 2, "raman_active": false, "kinetic_energy": "Sr 40%, Bi 34%, Sn 20%"}, {"frequency_cm-1": 49, "symmetry": "Ag", "relative_intensity": null, "raman_active": true, "kinetic_energy": "Bi 75%, Sn 16%"}, {"frequency_cm-1": 63, "symmetry": "Bg", "relative_intensity": null, "raman_active": true, "kinetic_energy": "Sr 81%"}, {"frequency_cm-1": 66, "symmetry": "Au (∥ b)", "relative_intensity": 6, "raman_active": false, "kinetic_energy": "Sr 54%, Bi 32%"}, {"frequency_cm-1": 83, "symmetry": "Bu (⊥ b)", "relative_intensity": 6, "raman_active": false, "kinetic_energy": "Sr 52%, Bi 39%"}, {"frequency_cm-1": 84, "symmetry": "Ag", "relative_intensity": null, "raman_active": true, "kinetic_energy": "Sn 75%, Sr 15%", "motion": "shifts SnP groups"}, {"frequency_cm-1": 88, "symmetry": "Ag", "relative_intensity": null, "raman_active": true, "kinetic_energy": "Sr 82%"}, {"frequency_cm-1": 91, "symmetry": "Bu (⊥ b)", "relative_intensity": 5, "raman_active": false, "kinetic_energy": "Sr 74%, Bi 23%"}, {"frequency_cm-1": 93, "symmetry": "Au (∥ b)", "relative_intensity": 0, "raman_active": false, "kinetic_energy": "Sr 95%"}, {"frequency_cm-1": 97, "symmetry": "Ag", "relative_intensity": null, "raman_active": true, "kinetic_energy": "Sr 75%, Bi 23%"}, {"frequency_cm-1": 102, "symmetry": "Bg", "relative_intensity": null, "raman_active": true, "kinetic_energy": "Sr 96%"}, {"frequency_cm-1": 110, "symmetry": "Ag", "relative_intensity": null, "raman_active": true, "kinetic_energy": "Sr 96%"}, {"frequency_cm-1": 121, "symmetry": "Bu (⊥ b)", "relative_intensity": 9, "raman_active": false, "kinetic_energy": "Sr 51%, Sn 48%"}, {"frequency_cm-1": 133, "symmetry": "Bu (⊥ b)", "relative_intensity": 3, "raman_active": false, "kinetic_energy": "Sr 64%, Sn 25%"}, {"frequency_cm-1": 136, "symmetry": "Au (∥ b)", "relative_intensity": 2, "raman_active": false, "kinetic_energy": "Sn 66%, Bi 28%", "motion": "stretches Sn–Bi"}, {"frequency_cm-1": 136, "symmetry": "Bg", "relative_intensity": null, "raman_active": true, "kinetic_energy": "Sn 66%, Bi 28%", "motion": "stretches Sn–Bi"}, {"frequency_cm-1": 141, "symmetry": "Ag", "relative_intensity": null, "raman_active": true, "kinetic_energy": "Sn 54%, Sr 22%, Bi 22%", "motion": "stretches Sn–Bi"}, {"frequency_cm-1": 157, "symmetry": "Ag", "relative_intensity": null, "raman_active": true, "kinetic_energy": "Sr 68%, Sn 25%"}, {"frequency_cm-1": 159, "symmetry": "Bu (⊥ b)", "relative_intensity": 0, "raman_active": false, "kinetic_energy": "Sn 47%, Sr 38%"}, {"frequency_cm-1": 218, "symmetry": "Au (∥ b)", "relative_intensity": 62, "raman_active": false, "kinetic_energy": "P 87%", "motion": "turns SnP groups"}, {"frequency_cm-1": 221, "symmetry": "Bg", "relative_intensity": null, "raman_active": true, "kinetic_energy": "P 86%", "motion": "turns SnP groups"}, {"frequency_cm-1": 226, "symmetry": "Bu (⊥ b)", "relative_intensity": 68, "raman_active": false, "kinetic_energy": "P 86%", "motion": "turns SnP groups"}, {"frequency_cm-1": 229, "symmetry": "Ag", "relative_intensity": null, "raman_active": true, "kinetic_energy": "P 86%", "motion": "turns SnP groups"}, {"frequency_cm-1": 285, "symmetry": "Bu (⊥ b)", "relative_intensity": 100, "raman_active": false, "kinetic_energy": "P 88%", "motion": "stretches Sn–P"}, {"frequency_cm-1": 297, "symmetry": "Ag", "relative_intensity": null, "raman_active": true, "kinetic_energy": "P 89%", "motion": "stretches Sn–P"}]}, "ground_state": {"method": "r²SCAN+rVV10", "program": "dft", "energy_above_hull_meV_per_atom": 54, "magnetic_order": "none"}, "notes_on_the_results": {"notes": ["The Born charges, as means over directions and each element's atoms, are 2.34 for Sr, 0.44 for Sn, −1.86 for Bi and −3.25 for P. A line's dipole needn't follow from the mean Born charges, since their principal values run from 1.40 to 3.64 for Sr, from −0.51 to 1.08 for Sn, from −2.53 to −1.12 for Bi and from −4.45 to −2.44 for P.", "Spin–orbit coupling may invert the bands, and these values, which leave it out, could then be far off."]}, "run_times": {"this_property": ["r²SCAN+rVV10 finite-difference Γ-point phonons with their ground state (10 atoms, 72 k-points): 1.7 min on 16 vCPUs (Intel Xeon).", "r²SCAN DFPT permittivity and Born charges with their ground state (10 atoms, 72 k-points, further k-points of its own for the field's response): 1.7 min on 16 vCPUs (Intel Xeon).", "Together these used 54 vCPU-minutes."]}}